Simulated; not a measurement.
{"material": "amorphous Si₇₁Al₂₉ oxynitride with 71% N", "nominal_atomic_percent": {"Al": 12.24, "N": 41.03, "O": 16.76, "Si": 29.97}, "how_its_cells_were_made": "The learned potential PET-MAD-S 1.6 cooled 6 melts of about 100 atoms (starting temperature 3700 to 4300 K) at 81 to 94 K/ps, with its pressure corrected to DFT's, to 45% of their starting temperature, and then to 300 K in a few ps. VASP, in r²SCAN+rVV10 without spin, then relaxed each glass's atoms and volume at 0 K. Springs kept the hot anions from pairing. So fast a quench leaves more disorder than a real glass has, and the composition may really crystallise or unmix.", "cell": "Number 3 of 6. One cell's values scatter about the glass's.", "atoms_in_the_cell": {"Al": 12, "N": 40, "O": 16, "Si": 29}, "structure": {"method": "A learned potential's quench, last relaxed in r²SCAN+rVV10 by our DFT code.", "cubic_cell_side_angstrom": 10.306, "positions_angstrom": {"Al": [[7.49, 8.15, 10.14], [3.38, 7.32, 8.73], [6.72, 10.14, 2.46], [4.11, 5.47, 4.29], [7.85, 5.74, 8.16], [7.74, 3.82, 6.09], [4.55, 7.8, 6.38], [3.79, 1.62, 1.94], [0.57, 4.62, 3.81], [5.57, 6.41, 1.88], [4.23, 2.31, 5.11], [9.08, 10.2, 4.3]], "N": [[7.53, 0.74, 3.81], [6.87, 1.96, 0.07], [1.5, 1.01, 9.69], [0.56, 8.54, 8.87], [9.07, 5.07, 6.57], [5.48, 1.29, 5.92], [5.09, 0.01, 1.31], [7.87, 4.49, 9.58], [4.14, 7.72, 2.24], [8.9, 9.61, 6.65], [9.19, 8.77, 3.11], [3.53, 8.97, 4.99], [0.34, 1.57, 6.97], [4.17, 2.19, 0.25], [9.14, 1.06, 8.88], [5.13, 6.95, 4.77], [1.2, 3.58, 5.22], [9.55, 1.8, 1.17], [9.17, 7.49, 0.84], [7.4, 3.69, 1.94], [0.19, 7.36, 6.28], [0.19, 3.52, 8.76], [9.72, 6.1, 3.87], [8.02, 2.03, 6.36], [4.09, 4.15, 5.79], [0.7, 9.69, 1.08], [6.72, 3.38, 4.64], [2.65, 1.38, 5.25], [1.76, 5.33, 7.29], [7.22, 6.76, 2.78], [3.2, 8.72, 9.96], [9.86, 5.89, 8.9], [7.8, 7.38, 5.55], [4.64, 6.41, 7.79], [2.45, 6.01, 4.95], [7.95, 9.83, 0.8], [10.12, 4.46, 1.08], [7.75, 7.59, 8.42], [5.02, 4.94, 2.82], [5.94, 8.99, 6.77]], "O": [[6.04, 8.91, 3.65], [1.86, 4.89, 2.62], [0.11, 0.96, 4.43], [2.69, 4.48, 0.15], [5.61, 0.39, 8.77], [5.42, 4.53, 0.2], [4.27, 3.73, 8.37], [1.38, 6.58, 0.4], [4.79, 2.34, 3.26], [2.73, 7.8, 7.16], [6.55, 4.73, 7.16], [1.3, 9.65, 6.4], [3.62, 10.25, 7.31], [9.67, 3.38, 3.49], [5.8, 7.72, 0.4], [2.05, 1.61, 2.06]], "Si": [[8.36, 1.1, 0.07], [0.19, 4.84, 7.65], [6.1, 3.69, 3.13], [0.08, 7.16, 9.86], [6.85, 3.68, 0.31], [8.89, 7.07, 2.73], [9.27, 6.47, 5.48], [1.02, 1.88, 5.39], [6.7, 7.41, 4.26], [2.77, 10.14, 5.9], [6.93, 1.69, 5.08], [9.47, 9.13, 1.49], [1.79, 6.78, 6.28], [4.43, 8.7, 0.89], [4.04, 3.74, 9.97], [4.89, 4.81, 7.3], [0.88, 1.12, 1.07], [5.41, 1.12, 10.2], [9.53, 4.45, 9.82], [9.02, 1.01, 7.17], [1.62, 9.56, 9.86], [0.42, 1.83, 8.63], [9.13, 3.29, 2.03], [5.23, 0.18, 7.17], [0.14, 8.84, 7.13], [1.48, 5.06, 1.1], [7.51, 8.44, 6.95], [4.4, 8.29, 3.81], [2.38, 4.52, 5.89]]}}, "density": {"method": "The volume that VASP's r²SCAN+rVV10 gave after the learned potential's quench.", "known_error": "It was 4% from the measured density (root mean square) in 45 oxide glasses and dense films.", "g_per_cm3": 2.97}, "thermal_conductivity": {"method": "Calculated by the harmonic theory of Allen and Feldman, in r²SCAN+rVV10 without spin, by our plane-wave PAW DFT code. That relaxed the cell's atoms again at its volume, to 0.003 eV/Å, and found its force constants by perturbation theory, at 500 eV and Γ. They were interpolated to 4×4×4 wavevectors, with the long-ranged forces of the Born charges. A mode's diffusivity sums its couplings to the others by the heat flux, and we gave that sum's delta function a Gaussian's standard deviation of 1.8 meV, which is four spacings of the lower half of the modes. The modes have Bose–Einstein statistics, and the structure is frozen at every temperature. Anharmonicity, the long free paths of sound waves, any electrons' heat and a film's interfaces are left out.", "known_error": "It usually reads low, and it failed its check on films. For about 55 bulk oxide glasses at room temperature, it gave a median 0.8 of the measured value, and 0.65 to 1.1 for eight in ten. About a quarter of those were measured as diffusivities, which we multiplied by our own heat capacities. For 19 oxide and nitride films the median was 0.8 too, but that range was 0.5 to 1.6, and it predicted the changes between one laboratory's films no better than assuming none. In–Zn and In–Ga–Zn oxides read 0.45 to 0.75, and no oxide of Hf or Zr could be checked. Other temperatures are nearly unchecked, and the cold values can be much lower still, as Si₃N₄'s was at 100 K.", "cautions": ["Some of these results are doubtful; see the notes after them."], "at_300_k_w_per_m_k": 1.31, "along_x_y_and_z_at_300_k_w_per_m_k": [1.36, 1.33, 1.26], "by_temperature_w_per_m_k": {"100 K": 0.49, "150 K": 0.79, "200 K": 1.02, "250 K": 1.19, "300 K": 1.31, "400 K": 1.48, "500 K": 1.59, "600 K": 1.65}, "notes_on_the_results": {"cautions": ["In this cell, halving or doubling the Gaussian changes the value at 100 K by 12%."]}}, "dielectric_response": {"method": "Perturbation theory in r²SCAN+rVV10 by our DFT code, on a shifted 2×2×2 mesh, with the ions' part from the harmonic modes at Γ. One soft mode can dominate that part in a cell.", "known_error": "These weren't themselves checked against measurements. In 356 oxide cells both constants were a median 2% above those of a method in VASP, whose static constant erred by about 25% against measured oxides. That one was 1.6 to 1.8 times too high for five of nine films with much La or Zr, and only 0.4 to 0.6 of the four highest measured constants, those of Nb₂O₅, SrTa₂O₆, LaLuO₃ and a bismuth borate.", "electronic_dielectric_constant": 3.66, "static_dielectric_constant": 8.1, "mean_born_charges_e": {"Al": 2.82, "N": -2.35, "O": -2.0, "Si": 3.18}}, "run_times": ["r²SCAN+rVV10 relaxation, perturbation theory with a field and Allen–Feldman sums in our DFT code (97 atoms): 201 s on 16 vCPUs (AMD EPYC)."]}